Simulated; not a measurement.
{"formula": "La2MgIr3Ga4", "space_group": "P-4m2", "property": "relaxed structure and formation energy", "method": {"name": "r²SCAN", "program": "dft", "known_error": "On alloys and other crystals with few anions or none in our tests, it missed measured formation enthalpies by 0.05 eV per atom and volumes by 1.5% on average. Its competing phases and elements may have used any of our builds. Put on one zero, their energies agreed within 0.13 meV per atom in nine of ten, but about one magnetic run in fifty ended in another state."}, "notes": ["A learned potential took the relaxation's first steps, and DFT finished it. No distortion of lower symmetry was looked for, except any that an order of spins or orbitals brings, so the crystal may be unstable against one.", "The values with spin–orbit coupling rest on a further run, with no atom moved. All the others leave it out.", "The hull is built from a list of measured and predicted phases of these elements, in the same method. Most of those were relaxed by a learned potential and then loosely by DFT, which in a few left the potential's cell as it was.", "In our tests the cohesive energies of 22 transition metals missed by 0.4 eV per atom on average, and a compound carries its elements' errors in proportion.", "The states at the Fermi level are averaged over about 0.1 eV.", "A label such as Ir1 counts that element's sites, in the structure's order.", "The formation energy is relative to double hcp La, hcp Mg, fcc Ir and α-Ga.", "Our list of phases has no other structure of this formula, so none was compared."], "caution": "Some of these results are doubtful; see the notes after them.", "structure": {"cell": {"a": 4.212, "c": 11.04}, "sites": [["La", "2g", 0, 0.5, 0.2644], ["Mg", "1a", 0, 0, 0], ["Ir", "1b", 0.5, 0.5, 0], ["Ir", "2g", 0, 0.5, 0.6298], ["Ga", "1c", 0.5, 0.5, 0.5], ["Ga", "1d", 0, 0, 0.5], ["Ga", "2g", 0, 0.5, 0.8602]], "relaxed_in": "r²SCAN", "before_relaxation": {"source": "a calculated one from the Alexandria database", "space_group": "P-4m2", "cell": {"a": 4.215, "c": 11.225}, "sites": [["La", "2g", 0, 0.5, 0.2652], ["Mg", "1a", 0, 0, 0], ["Ir", "1b", 0.5, 0.5, 0], ["Ir", "2g", 0, 0.5, 0.6312], ["Ga", "1c", 0.5, 0.5, 0.5], ["Ga", "1d", 0, 0, 0.5], ["Ga", "2g", 0, 0.5, 0.8593]]}}, "values": {"formation_energy_eV_per_atom": -0.704, "energy_above_hull_meV_per_atom": 69, "cohesive_energy_eV_per_atom": 4.93, "band_gap_eV": 0.0, "states_at_fermi_level_per_eV_per_atom": 0.77, "unenhanced_sommerfeld_coefficient_mJ_per_K2_per_mol_of_atoms": 1.81, "density_g_per_cm3": 9.82, "volume_Å3_per_atom": 19.58, "magnetic_order": "none", "formation_energy_with_spin_orbit_eV_per_atom": -0.699, "band_gap_with_spin_orbit_eV": 0.0, "states_at_fermi_level_with_spin_orbit_per_eV_per_atom": 0.68, "dimensions_of_bonding": 3, "is_polar": false, "nearest_neighbours_Å": {"Ir–Ga": 2.54, "Mg–Ga": 2.61, "La–Ir": 3.2}, "neighbours": {"La": "6 Ir (4 at 3.20 and 2 at 3.60 Å), 8 Ga (4 at 3.28 and 4 at 3.35 Å) and 2 Mg at 3.60 Å", "Mg": "4 Ga at 2.61 Å, 4 Ir at 2.98 Å and 4 La at 3.60 Å [distorted cuboctahedron]", "Ir1": "4 Ga at 2.61 Å, 4 Mg at 2.98 Å and 4 La at 3.60 Å [distorted cuboctahedron]", "Ir2": "5 Ga (1 at 2.54 and 4 at 2.55 Å) and 4 La at 3.20 Å", "Ga1 and Ga2": "4 Ir at 2.55 Å, 4 Ga at 2.98 Å and 4 La at 3.35 Å [distorted cuboctahedron]", "Ga3": "3 Ir (1 at 2.54 and 2 at 2.61 Å), 2 Mg at 2.61 Å and 4 La at 3.28 Å"}, "lowest_mixture_of_other_formulas": [{"formula": "La2Ir3Ga5", "space_group": "Ibam", "share_of_atoms": 0.5, "formation_energy_eV_per_atom": -0.831, "structure_is_from": "Alexandria"}, {"formula": "LaIrGa", "space_group": "Pnma", "share_of_atoms": 0.3, "formation_energy_eV_per_atom": -0.853, "structure_is_by_analogy": true}, {"formula": "Mg2IrGa", "space_group": "P6_3/mmc", "share_of_atoms": 0.2, "formation_energy_eV_per_atom": -0.508, "structure_is_from": "Alexandria"}], "energy_above_that_mixture_meV_per_atom": 69}, "notes_on_the_results": {"notes": ["In a separate calculation of its elastic constants at 0 K, a strain lowered the structure's energy, so it came out mechanically unstable. These values are for it undistorted.", "No lower state came from starting with parallel or opposed spins."]}, "run_times": {"relaxation_and_ground_state": ["The learned potential PET-MAD, first guess at the structure, which DFT may not use (10 atoms): 14 s on 4 vCPUs (AMD EPYC).", "r²SCAN single point, 9 runs (10 atoms): from 23 s (216 k-points, light settings) to 67 s (196 k-points, spin-polarised, light settings) on 4 vCPUs (Intel Xeon), summing to 6.4 min.", "r²SCAN single point, 3 runs (20 atoms, spin-polarised, light settings): from 7 s to 12 s (both of those: 98 k-points) on 16 vCPUs (AMD EPYC), summing to 31 s.", "r²SCAN relaxation (10 atoms, 196 k-points, 5 steps): 53 s on 4 vCPUs (Intel Xeon).", "r²SCAN single point with band energies (10 atoms, 256 k-points, bands at 121 k-points): 16 s on 16 vCPUs (Intel Xeon).", "r²SCAN single point with density of states (10 atoms, 147 k-points, 1,176-point k-mesh for the density of states): 14 s on 16 vCPUs (Intel Xeon).", "r²SCAN+SOC single point with density of states (10 atoms, 147 k-points, 1,176-point k-mesh for the density of states): 87 s on 16 vCPUs (Intel Xeon).", "Together these used 70 vCPU-minutes."]}}